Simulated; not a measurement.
{"formula": "Ra2Fe(HP2O7)(P2O7)", "space_group": "P1", "property": "refractive index and optical absorption", "method": {"name": "r²SCAN+U by independent particles, moved to HSE06's gap, without excitons, local fields, phonons or spin–orbit coupling", "program": "dft", "known_error": "We have no test on magnets, and in our tests on 54 other crystals with direct gaps over 1.2 eV, it missed the refractive index measured below the gap by 3% on average."}, "notes": ["In a magnet one shift for all transitions is crude, and those within an ion's own shell, which colour many such crystals, are missing.", "The onsets share the error of HSE06's gap. In our tests on 44 magnetic insulators of 3d metals, HSE06 missed the measured gap, mostly an edge of absorption, by 0.7 eV on average, and was usually too wide.", "The remaining notes are on the crystal's structure and ground state.", "Nearly all the compounds of Ra from which the hull is built are copies of like elements' compounds, so a missing competing phase is likelier than usual.", "In our tests on oxides, the gap in r²SCAN with a U missed measured ones by 0.5 eV on average, and was about as often too wide as too narrow.", "r²SCAN+U can choose the wrong magnetic order, or give one to a crystal that really has none."], "caution": "The crystal's structure or ground state is in some doubt; see the notes after the results.", "structure": {"cell": {"a": 4.885, "b": 7.776, "c": 8.738, "alpha": 108.3, "beta": 97.16, "gamma": 105.78}, "sites": [["Ra", "1a", 0, 0, 0], ["Ra", "1a", 0.3131, 0.9452, 0.4819], ["Fe", "1a", 0.1514, 0.468, 0.7342], ["H", "1a", 0.1849, 0.4903, 0.2272], ["P", "1a", 0.5346, 0.6346, 0.1083], ["P", "1a", 0.6055, 0.2876, 0.8768], ["P", "1a", 0.7025, 0.648, 0.5965], ["P", "1a", 0.7794, 0.2984, 0.3613], ["O", "1a", 0.3158, 0.6173, 0.2225], ["O", "1a", 0.383, 0.5991, 0.606], ["O", "1a", 0.4108, 0.6696, 0.9561], ["O", "1a", 0.4138, 0.3103, 0.7374], ["O", "1a", 0.4894, 0.143, 0.2716], ["O", "1a", 0.4959, 0.0868, 0.8773], ["O", "1a", 0.5688, 0.4261, 0.049], ["O", "1a", 0.7302, 0.506, 0.4256], ["O", "1a", 0.8118, 0.8484, 0.594], ["O", "1a", 0.818, 0.7887, 0.2054], ["O", "1a", 0.8953, 0.6286, 0.7381], ["O", "1a", 0.898, 0.2671, 0.5193], ["O", "1a", 0.9267, 0.3429, 0.8726], ["O", "1a", 0.9934, 0.3203, 0.2521]], "relaxed_in": "r²SCAN+U (U = 2.5 eV on Fe)", "starting_structure": "a guess, made by putting other elements into another crystal's structure, with its cell estimated from like compounds, by learned potentials and a fit to DFT's volumes"}, "values": {"refractive_index_at_long_wavelengths": 1.69, "electronic_permittivity": 2.86, "refractive_index_at_589_nm": 1.71, "refractive_index_at_589_nm_by_polarisation": {"at 38° from b": 1.69, "at 34° from c": 1.72, "at 46° from a": 1.73}, "birefringence_at_long_wavelengths": 0.029, "birefringence_at_589_nm": 0.031, "abbe_number": 43, "onset_of_direct_absorption_at_1_per_μm_eV": 4.09, "onset_above_band_gap_eV": 0.02, "onset_of_direct_absorption_at_10_per_μm_eV": 4.25, "direct_absorption_at_589_nm_per_μm": 0, "efficiency_of_an_ideal_solar_cell_0.5_μm_thick_by_direct_absorption_percent": 0.0}, "ground_state": {"method": "r²SCAN+U", "program": "dft", "energy_above_hull_meV_per_atom": 0, "magnetic_order": "antiferromagnetic"}, "notes_on_the_results": {"notes": ["Every transition is moved up by 1.12 eV, which makes the least direct gap 4.08 eV, as in HSE06. That is also its band gap, to within 0.02 eV.", "The transition across r²SCAN+U's least direct gap is forbidden or nearly so: its Kane energy 2|p|²/m is under 0.01 eV. No transition at that point up to 3.0 eV higher has a mean Kane energy of 1 eV.", "Some polarisation reaches 1 per μm at 4.08 eV, and at 4.27 eV all of them do, a spread of 0.19 eV. The first polarisation lies at 30° from b and the last at 21° from a, 59° apart. In between, the strongest absorption falls back to 1.9 per μm, at 4.18 eV.", "Up to 11 eV, the mean ε₂, smoothed by 0.1 eV, has peaks of 0.61 at 4.6 eV and 0.78 at 6.3 eV.", "The remaining notes are on the crystal's structure and ground state.", "The crystal's relaxation moved far from the starting structure."]}, "run_times": {"this_property": ["HSE06 single point with band energies (44 atoms, 8 k-points, bands at 2 k-points, spin-polarised): 88 s on 32 vCPUs (Intel Xeon).", "r²SCAN+U single point with independent-particle optics, 2 runs (44 atoms, 80 k-points, spin-polarised): 3.6 min (1 k-point for the optics, 98 empty bands) and 66 min (158 empty bands, k·p interpolation between the k-points) on 16 vCPUs (Intel Xeon).", "Together these used 19 vCPU-hours."]}}